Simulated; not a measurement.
{"material": "amorphous N₃₁H₂₆Si₂₃C₂₀ at 2.621 g/cm³", "nominal_atomic_percent": {"C": 20.0, "H": 26.0, "N": 31.0, "Si": 23.0}, "how_its_cells_were_made": "Learned potentials (NEPs) cooled 6 melts of about 122 atoms (starting temperature 4000 K) at 8.8 to 35 K/ps, at the stated density. Of several coolings of each, the amorphous one of lowest energy was annealed by the learned potential PET-MAD. The amorphous ones were 6 from NEP89. VASP, in r²SCAN+rVV10 without spin, then relaxed each glass's atoms at 0 K. Springs hindered gas molecules from forming while it was hot. The density is an input. So fast a quench leaves far more dangling bonds than a real film has, and the composition may really crystallise or unmix.", "remarks": ["Some of these results are doubtful; see the notes after them."], "cell": "Number 1 of 6. One cell's values scatter about the glass's.", "atoms_in_the_cell": {"C": 24, "H": 32, "N": 38, "Si": 28}, "structure": {"method": "A learned potential's quench, last relaxed in r²SCAN+rVV10 by our DFT code.", "cubic_cell_side_angstrom": 10.127, "positions_angstrom": {"C": [[1.93, 2.52, 1.14], [8.36, 6.88, 8.2], [2.09, 2.08, 2.54], [9.86, 3.18, 8.63], [0.38, 6.36, 9.37], [5.84, 6.92, 8.78], [3.36, 2.14, 8.05], [9.62, 7.48, 8.86], [4.74, 2.69, 8.39], [0.17, 8.86, 3.7], [7.54, 0.29, 2.42], [4.74, 3.9, 9.3], [7.37, 2.45, 3.4], [1.97, 3.84, 0.76], [7.93, 3.72, 3.87], [7.13, 9.47, 3.36], [5.12, 2.1, 2.29], [7.05, 7.67, 8.25], [9.24, 8.29, 10.09], [8.11, 1.56, 2.66], [9.07, 6.01, 2.23], [9.19, 2.09, 1.78], [5.94, 2.36, 3.42], [5.14, 1.59, 1.03]], "H": [[5.77, 4.23, 9.46], [6.04, 3.83, 1.54], [4.19, 4.72, 8.83], [6.74, 5.23, 0.97], [8.2, 6.98, 4.33], [5.09, 3.1, 7.46], [8.87, 3.46, 9.04], [0.77, 5.75, 8.54], [6.17, 6.0, 9.25], [9.96, 1.36, 1.6], [9.65, 2.97, 2.22], [9.21, 9.74, 2.34], [8.52, 7.69, 0.51], [4.13, 2.48, 2.47], [9.94, 6.51, 1.82], [8.88, 5.11, 1.66], [4.32, 3.72, 0.16], [8.19, 5.92, 8.72], [7.22, 8.57, 8.81], [4.21, 1.71, 0.5], [9.02, 3.7, 3.99], [6.82, 8.04, 7.27], [5.16, 6.59, 7.99], [0.43, 3.89, 9.06], [1.99, 4.04, 9.82], [7.64, 4.47, 3.14], [9.31, 5.72, 3.24], [9.96, 5.66, 10.03], [8.2, 6.66, 2.18], [2.64, 2.98, 8.02], [8.78, 2.38, 0.81], [3.4, 1.76, 7.04]], "N": [[4.57, 0.58, 5.2], [3.8, 3.26, 5.47], [1.42, 7.08, 10.03], [5.77, 6.99, 3.39], [5.07, 10.03, 7.9], [2.56, 8.49, 7.54], [7.85, 7.34, 5.24], [9.68, 9.54, 4.75], [9.26, 1.92, 6.07], [5.86, 5.31, 5.58], [1.48, 9.92, 0.56], [3.92, 5.07, 3.51], [2.48, 0.82, 2.8], [9.95, 9.05, 2.48], [2.83, 1.06, 8.87], [4.25, 6.53, 1.07], [10.06, 9.78, 7.39], [4.25, 9.34, 2.74], [3.8, 8.94, 0.0], [7.61, 1.36, 8.2], [1.78, 1.13, 5.51], [6.31, 8.41, 1.02], [8.58, 4.7, 6.35], [2.69, 8.53, 4.77], [5.09, 8.05, 5.95], [6.5, 2.64, 6.05], [8.6, 9.62, 9.87], [3.15, 6.02, 6.11], [0.09, 1.81, 9.05], [1.92, 3.06, 3.51], [2.05, 4.97, 1.52], [1.4, 5.96, 4.05], [1.15, 3.98, 6.03], [2.06, 7.9, 2.08], [0.42, 6.87, 6.42], [7.17, 10.02, 6.09], [6.16, 1.03, 0.23], [6.27, 4.79, 1.76]], "Si": [[1.51, 1.31, 9.92], [2.14, 2.73, 5.26], [2.28, 4.74, 3.18], [5.76, 8.56, 2.67], [3.37, 7.76, 6.16], [5.04, 7.75, 0.1], [9.11, 0.55, 8.63], [3.48, 9.63, 8.59], [7.18, 9.87, 0.72], [5.14, 2.22, 5.01], [0.74, 8.26, 7.61], [1.48, 5.67, 5.76], [7.16, 4.13, 5.49], [5.48, 9.71, 6.28], [5.92, 1.26, 8.69], [7.99, 9.23, 4.86], [2.56, 6.57, 1.02], [3.38, 10.04, 4.11], [1.65, 7.68, 3.74], [8.87, 6.39, 6.52], [5.05, 5.77, 2.42], [0.7, 8.46, 0.92], [7.65, 1.49, 6.51], [4.21, 4.9, 5.23], [9.77, 3.45, 6.74], [3.02, 9.54, 1.5], [6.06, 6.94, 5.05], [0.27, 0.57, 5.92]]}}, "density": {"method": "It's an input.", "g_per_cm3": 2.62}, "pressure": {"method": "The static pressure at that density, in r²SCAN+rVV10 by our DFT code.", "known_error": "It was within 1.5 GPa of VASP's in 19 films. It depends on the quench, and isn't a prediction of a deposited film's stress.", "gpa": 4.1}, "thermal_conductivity": {"method": "Calculated by the harmonic theory of Allen and Feldman, in r²SCAN+rVV10 without spin, by our plane-wave PAW DFT code. That relaxed the cell's atoms again at its volume, to 0.003 eV/Å, and found its force constants by perturbation theory, at 500 eV and the k-point (¼, ¼, ¼). They were interpolated to 4×4×4 wavevectors, with the long-ranged forces of the Born charges. A mode's diffusivity sums its couplings to the others by the heat flux, and we gave that sum's delta function a Gaussian's standard deviation of 2 meV, which is four spacings of the lower half of the modes. The modes have Bose–Einstein statistics, and the structure is frozen at every temperature. Anharmonicity, the long free paths of sound waves, any electrons' heat and a film's interfaces are left out.", "known_error": "It failed its check, and can read far too low. For 17 films of silicon nitride, silicon and carbon at room temperature, it gave a median 0.7 of the measured value, and 0.4 to 1.0 for eight in ten. It told them apart no better than one constant does. Hydrogenated silicon came out at a third of the measured value, and a bulk diamond-like carbon at under a tenth. Three carbon films read 0.8 to 1.5 at room temperature, and 0.4 to 0.9 at 100 K.", "cautions": ["Some of these results are doubtful; see the notes after them."], "at_300_k_w_per_m_k": 1.19, "along_x_y_and_z_at_300_k_w_per_m_k": [1.23, 1.26, 1.09], "by_temperature_w_per_m_k": {"100 K": 0.422, "150 K": 0.699, "200 K": 0.914, "250 K": 1.07, "300 K": 1.19, "400 K": 1.35, "500 K": 1.45, "600 K": 1.51}, "notes_on_the_results": {"cautions": ["In this cell, halving or doubling the Gaussian changes the value at 100 K by 12%."]}}, "dielectric_response": {"method": "Perturbation theory in r²SCAN+rVV10 by our DFT code, on a shifted 2×2×2 mesh, with the ions' part from the harmonic modes at Γ. One soft mode can dominate that part in a cell.", "known_error": "These weren't checked against measurements, and defect levels in a quenched cell's gap can inflate them. In 16 cells the electronic constant was a median 7% above that of a method in VASP, and the static one 11%.", "electronic_dielectric_constant": 4.37, "static_dielectric_constant": 7.8, "mean_born_charges_e": {"C": -0.14, "H": 0.07, "N": -2.38, "Si": 3.27}}, "notes_on_the_results": {"remarks": ["The cells together hold free molecules, which a real film might lose: 1 CH4."]}, "run_times": ["r²SCAN+rVV10 relaxation, perturbation theory with a field and Allen–Feldman sums in our DFT code (122 atoms): 709 s on 16 vCPUs (AMD EPYC)."]}